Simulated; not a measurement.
{"formula": "YAu4Si2", "space_group": "Cmmm", "property": "optical response and colour of a metal", "method": {"name": "r²SCAN", "program": "dft", "known_error": "In our tests on 21 metals, its reflectance near 633 nm missed the measured one by 4 percentage points in the median, but by 19 to 28 in copper, TiN and AuAl₂, and in an earlier test by 38 in VN."}, "notes": ["The spectrum is that of independent particles, without local fields or spin–orbit coupling. The free electrons' damping isn't calculated, but taken as 0.1 eV. The transitions between bands are smeared by 0.1 eV, and their lifetimes, which would smooth peaks and dips, are left out.", "A reflectance is a flat surface's at normal incidence, and the colour is that of its mirror reflection in daylight. They and ε are means over polarisations. The film is free-standing and has that mean ε, and the sunlight is AM1.5G. The sphere is far smaller than the wavelength, and a value for a range is a mean over photon energy.", "r²SCAN puts the filled d bands of Au too high, so any transitions from them begin too low, in a true metal by some tenths of an eV.", "The lowest plasmon is taken as the first energy at which ε₁ rises through zero with an ε₂ under 2, or under 5 if that zero is sharp. The strongest peak of energy loss can lie far higher. Over 8 eV ε₁ often grazes zero, so the plasmon can be many eV wide, and another zero could have counted. Its energy hasn't been tested against measurement."], "values": {"unscreened_plasma_energy_of_free_electrons_eV": 5.62, "least_unscreened_plasma_energy_over_polarisations_eV": 5.18, "polarisation_of_plasmon_and_onset": "along a", "lowest_plasmon_eV": 13.42, "interband_onset_eV": null, "reflectance_percent": {"450 nm": 50, "550 nm": 53, "633 nm": 55, "650 nm": 55}, "permittivity_at_633_nm": {"ε1": -3.1, "ε2": 16}, "interband_ε2": {"0.5 eV": 49, "0.75 eV": 43, "1 eV": 32, "1.25 eV": 26, "1.5 eV": 18, "2 eV": 16, "3 eV": 13, "5 eV": 5.9}, "plasmonic_quality_−ε1/ε2_at_633_nm": 0.19, "colour_CIELAB": {"L*": 78, "a*": 0, "b*": 3, "C*": 3}, "sunlight_absorbed_by_an_opaque_piece_percent": 37, "daylight_through_a_10_nm_film_percent": 28, "width_of_hyperbolic_range_eV": 0.0, "absorption_of_a_small_sphere_in_water_um2_per_um3": {"400 to 700 nm": 18, "700 to 1350 nm": 5.8}, "mean_interband_ε2_from_800_to_2500_nm": 33}, "structure": {"cell": {"a": 4.319, "b": 13.705, "c": 4.311}, "sites": [["Y", "2a", 0, 0, 0], ["Au", "4i", 0, 0.3272, 0], ["Au", "4j", 0, 0.1714, 0.5], ["Si", "4j", 0, 0.4154, 0.5]], "relaxed_in": "r²SCAN", "starting_structure": "a calculated one, made by putting other elements into a structure from the Materials Project or the Crystallography Open Database and relaxing it with the learned potential PET-OMat"}, "ground_state": {"method": "r²SCAN", "program": "dft", "energy_above_hull_meV_per_atom": 0, "magnetic_order": "none"}, "notes_on_the_results": {"notes": ["The free electrons' plasma energy is 5.62 eV (5.9 along a, 5.2 along b and 5.8 along c). The plasmon is given for light polarised along a, where the crystal conducts best. With the transitions between bands, the lowest plasmon lies at 13.42 eV, where that polarisation's ε₁ rises through zero and ε₂, with the free electrons' part, is 1.4.", "For light polarised along a, the ε₂ of the transitions between bands is already over 1 at 0.3 eV, the lowest energy that is looked at, so no onset is given. A clear window, in which it stays under 1 just above the plasmon, is looked for only where the plasmon lies under 5 eV.", "At 633 nm, depending on the polarisation, it reflects 52% along a, 61% along b and 52% along c, a contrast of 9 points.", "The absorption of a small sphere of it in water has no strong, clear peak between 0.5 and 5 eV, but rises to 81 μm² per μm³ by 5 eV. The sphere's plasmon needs ε₁ near −3.5 and a small ε₂.", "From 7.03 eV to 7.55 eV, ε₁ is negative for one polarisation and positive for another, and that is the widest of several such stretches. But to count as hyperbolic it has to be larger in size than ε₂ in both, and no such range is 0.05 eV wide. Within that stretch it comes nearest at 7.38 eV, where ε is −0.20 + 4.2i along a, 0.24 + 5.0i along b and −0.01 + 4.4i along c."]}, "run_times": {"this_property": ["r²SCAN single point with independent-particle optics (7 atoms, 480 k-points, 240-point k-mesh for the optics, 92 bands, k·p interpolation between the k-points): 59 s on 4 vCPUs (AMD EPYC)."]}}